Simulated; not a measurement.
{"formula": "HfMo", "space_group": "Imma", "property": "electric field gradients and quadrupole couplings", "method": {"name": "r²SCAN", "program": "dft", "known_error": "In our tests on 74 crystals, 83 quadrupole couplings of various elements lay typically 10% from the measured ones, and within 25% four times in five, though small ones can be far off."}, "notes": ["The gradients are for atoms at rest. Vzz is the tensor's principal value of largest size. A coupling is the size of eQVzz/h, for the isotope's tabulated quadrupole moment Q (Stone, IAEA, INDC(NDS)-0833, 2021).", "Spin–orbit coupling is left out, which can move the gradients at and beside Hf. In our tests it moved some heavy elements' by next to nothing, and Bi's in Bi₂Se₃ by over half."], "caution": "Some of these results are doubtful; see the notes after them.", "values": {"sites": {"Hf": {"Vzz_1e21_V_per_m2": -6.37, "asymmetry": 0.39, "Vzz_axis": "along b", "isotope": "177Hf", "quadrupole_coupling_size_MHz": 519, "highest_NQR_line_MHz": 109}, "Mo": {"Vzz_1e21_V_per_m2": 2.87, "asymmetry": 0.58, "isotope": "95Mo", "quadrupole_coupling_size_MHz": 1.53, "highest_NQR_line_MHz": 0.433}}}, "structure": {"cell": {"a": 3.295, "b": 4.707, "c": 9.5}, "sites": [["Hf", "4e", 0, 0.25, 0.1141], ["Mo", "4e", 0, 0.25, 0.6439]], "relaxed_in": "r²SCAN", "starting_structure": "a calculated one from the Alexandria database"}, "ground_state": {"method": "r²SCAN", "program": "dft", "energy_above_hull_meV_per_atom": 47, "magnetic_order": "none"}, "notes_on_the_results": {"notes": ["At Mo, a coarser mesh of k-points may change the gradient by up to a quarter, or by 0.04 × 10²¹ V/m² where it is small."]}, "run_times": {"this_property": ["r²SCAN single point with electric field gradients, 2 runs (4 atoms): 14 s (5,184 k-points) and 30 s (13,824 k-points) on 16 vCPUs (AMD EPYC)."]}}